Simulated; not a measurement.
{"formula": "Na2TiOS2", "space_group": "P2_1/c", "property": "relaxed structure and formation energy", "method": {"name": "r²SCAN", "program": "dft", "known_error": "On compounds other than oxides and halides in our tests, it missed measured formation enthalpies by 0.06 eV per atom and volumes by 1.6% on average. Its competing phases and elements may have used any of our builds. Put on one zero, their energies agreed within 0.13 meV per atom in nine of ten, but about one magnetic run in fifty ended in another state."}, "notes": ["A learned potential took the relaxation's first steps, and DFT finished it. No distortion of lower symmetry was looked for, except any that an order of spins or orbitals brings, so the crystal may be unstable against one.", "The hull is built from a list of measured and predicted phases of these elements, in the same method. Most of those were relaxed by a learned potential and then loosely by DFT, which in a few left the potential's cell as it was.", "In our tests the cohesive energies of 22 transition metals missed by 0.4 eV per atom on average, and a compound carries its elements' errors in proportion.", "A label such as Na1 counts that element's sites, in the structure's order.", "Our list of phases has no other structure of this formula, so none was compared.", "The gap in r²SCAN is typically 20 to 30% too narrow, by our tests."], "structure": {"cell": {"a": 6.862, "b": 13.588, "c": 5.739, "beta": 113.26}, "sites": [["Na", "4e", 0.1041, 0.1384, 0.0448], ["Na", "4e", 0.2866, 0.5573, 0.1483], ["Ti", "4e", 0.4776, 0.1835, 0.6592], ["O", "4e", 0.4819, 0.7074, 0.1366], ["S", "4e", 0.1372, 0.1434, 0.5574], ["S", "4e", 0.3088, 0.5583, 0.6486]], "relaxed_in": "r²SCAN", "before_relaxation": {"source": "a calculated one from the Materials Project", "space_group": "P2_1/c", "cell": {"a": 6.93, "b": 13.72, "c": 5.795, "beta": 113.28}, "sites": [["Na", "4e", 0.1039, 0.1395, 0.0447], ["Na", "4e", 0.2861, 0.5578, 0.1479], ["Ti", "4e", 0.4786, 0.1829, 0.6626], ["O", "4e", 0.4799, 0.7086, 0.1314], ["S", "4e", 0.1396, 0.143, 0.5588], ["S", "4e", 0.3084, 0.5583, 0.6478]]}}, "values": {"formation_energy_eV_per_atom": -1.941, "energy_above_hull_meV_per_atom": 0, "cohesive_energy_eV_per_atom": 4.54, "band_gap_eV": 2.83, "gap_is_direct": true, "least_direct_gap_eV": 2.83, "density_g_per_cm3": 2.35, "volume_Å3_per_atom": 20.48, "magnetic_order": "none", "dimensions_of_bonding": 3, "is_polar": false, "nearest_neighbours_Å": {"Ti–O": 1.84, "Ti–S": 2.23, "Na–O": 2.46, "Na–S": 2.81}, "neighbours": {"Na1": "5 S at 2.82 to 2.97 Å and 1 O at 2.86 Å [NaS₅O octahedron, uneven bonds, angles 67 to 117°]", "Na2": "1 O at 2.46 Å and 5 S at 2.81 to 3.00 Å [NaOS₅ octahedron, angles 74 to 102°]", "Ti": "2 O at 1.84 and 1.85 Å (114° apart) and 2 S at 2.23 and 2.24 Å [TiO₂S₂ tetrahedron, angles 104 to 114°]", "O": "2 Ti at 1.84 and 1.85 Å (133° apart) and 2 Na at 2.46 and 2.86 Å", "S1": "1 Ti at 2.24 Å and 5 Na at 2.86 to 2.97 Å", "S2": "1 Ti at 2.23 Å and 5 Na at 2.81 to 3.00 Å"}, "shortest_distances_of_other_pairs_Å": {"Na–Ti": 3.31, "Ti–Ti": 3.39, "Na–Na": 3.9}, "lowest_mixture_of_other_formulas": [{"formula": "Na4TiS4", "space_group": "P-1", "share_of_atoms": 0.75, "formation_energy_eV_per_atom": -1.463, "structure_is_by_analogy": true}, {"formula": "TiO2", "space_group": "I4_1/amd", "share_of_atoms": 0.25, "formation_energy_eV_per_atom": -3.326, "structure_is_from": "the Materials Project"}], "energy_above_that_mixture_meV_per_atom": -12}, "notes_on_the_results": {"notes": ["Through its 1 O and 5 S, each Na shares edges with 8 Na and 2 Ti, and corners with 5 Na (Na–S–Na 110 to 174°) and 3 Ti. Through its 2 O and 2 S, Ti shares edges with 4 Na, and corners with 6 Na and 2 Ti (Ti–O–Ti 133°).", "The formation energy is relative to bcc Na, ω-Ti (lower in r²SCAN than its usual form), O₂ molecules and orthorhombic S₈.", "The TiO₂ in the mixture lies 14 meV per atom below its usual form, which is in space group P4_2/mnm (COD 9001681).", "The relaxed crystal is itself among the listed phases, one from the Materials Project, and the Materials Project or the COD lists a sample in its space group.", "No moments survive from a start with parallel spins.", "The band gap is direct, at the zone-boundary point k = (0.5, 0, 0). The conduction bands are as low at a point near k = (0.11, 0, 0.05), to within 0.01 eV. Here k is in the reciprocal axes of the conventional cell."]}, "run_times": {"relaxation_and_ground_state": ["r²SCAN single point, 2 runs (24 atoms): 11 s (84 k-points) and 12 s (24 k-points, spin-polarised) on 16 vCPUs (AMD EPYC).", "r²SCAN relaxation (24 atoms, 24 k-points, 5 steps): 14 s on 16 vCPUs (AMD EPYC).", "r²SCAN single point with band energies, 2 runs (24 atoms, 24 k-points): 11 s (bands at 33 k-points) and 19 s (bands at 93 k-points) on 16 vCPUs (AMD EPYC).", "Together these used 18 vCPU-minutes."]}}